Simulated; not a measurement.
{"formula": "Ag3BiCl7", "space_group": "Cm", "property": "effective masses", "method": {"name": "r²SCAN+rVV10 without spin–orbit coupling or phonons, as the bare bands' conductivity masses, averaged over each edge's carriers at 300 K", "program": "The DFT code and BoltzTraP2 26.3.1"}, "notes": ["A carrier's mass is the harmonic mean over directions.", "The distance to the next band is the least at one k-point, among the states within 0.1 eV of the edge.", "Spin–orbit coupling on its heavy atoms can change the masses markedly.", "The moments are held in their order, which a real crystal may have lost at 300 K. Another order, even of nearly the same energy, can halve or double a heavy mass.", "Values are capped at 50 mₑ. A heavier mass is only rough, and the interpolation's noise can make it far too light.", "The remaining notes are on the crystal's structure and ground state.", "r²SCAN+rVV10 can choose the wrong magnetic order, or give one to a crystal that really has none."], "caution": "Some of these results are doubtful; see the notes after them.", "values": {"electron_mass_mₑ": 20, "electron_masses_by_direction_mₑ": {"along b": 9.4, "at 25° from the normal to the ab plane": 38, "along [10−1]": "over 50"}, "electron_density_of_states_mass_mₑ": 14, "effective_density_of_conduction_states_at_300_K_per_cm3": 1.3e+21, "distance_to_the_next_conduction_band_of_its_spin_eV": 2.72, "hole_mass_mₑ": 26, "hole_masses_by_direction_mₑ": {"along b": 9.5, "at 13° from c": "over 50", "at 13° from the normal to the bc plane": "over 50"}, "hole_density_of_states_mass_mₑ": 14, "effective_density_of_valence_states_at_300_K_per_cm3": 1.3e+21, "distance_to_the_next_valence_band_of_its_spin_eV": 0.06}, "structure": {"cell": {"a": 11.198, "b": 7.944, "c": 7.289, "beta": 118.76}, "sites": [["Ag", "2a", 0, 0, 0], ["Ag", "4b", 0.0966, 0.2991, 0.6305], ["Bi", "2a", 0.4585, 0, 0.0321], ["Cl", "2a", 0.1725, 0, 0.8149], ["Cl", "2a", 0.4036, 0, 0.3653], ["Cl", "2a", 0.6835, 0, 0.966], ["Cl", "4b", 0.0924, 0.2201, 0.2745], ["Cl", "4b", 0.3826, 0.2692, 0.7423]], "relaxed_in": "r²SCAN+rVV10", "starting_structure": "a calculated one from the Alexandria database"}, "ground_state": {"method": "r²SCAN+rVV10", "program": "dft", "energy_above_hull_meV_per_atom": 55, "magnetic_order": "antiferromagnetic"}, "notes_on_the_results": {"notes": ["Electrons: 9.39 mₑ along b, 37.9 at 25° from the normal to the ab plane and 59 along [10−1], with a harmonic mean of 20.0. Their density-of-states mass, with all bands and valleys, is 13.7 mₑ. At the edge's own wavevector, the next band of its spin lies 3.17 eV higher. Among the states within 0.1 eV of the edge, that vertical distance falls to about 2.72 eV.", "Holes: 9.52 mₑ along b, 130 at 13° from c and 250 at 13° from the normal to the bc plane, with a harmonic mean of 25.7. Their density-of-states mass, with all bands and valleys, is 14.1 mₑ. At the edge's own wavevector, the next band of its spin lies 0.23 eV lower. Among the states within 0.1 eV of the edge, that vertical distance falls to about 0.06 eV.", "The gap of these bands, 0.33 eV, is well under HSE06's, 0.89, so their edges may be other states than the real ones, or have other shapes.", "The magnetic cell is twice as large as the crystal's primitive cell. That folds the bands, so the next band can be the same one, brought from another wavevector.", "The remaining notes are on the crystal's structure and ground state.", "The crystal's relaxation moved far from the starting structure.", "The crystal's strongest bonds, judged by their lengths, formed layers before its relaxation, and now form a three-dimensional network.", "In r²SCAN+rVV10, a gap as narrow as this crystal's is often half the real one, or less."], "on_the_method": {"known_error": "We have no test on magnets or on bands as narrow as its electrons' and holes', whose masses depend strongly on the functional, and whose real carriers often hop as small polarons."}}, "run_times": {"this_property": ["r²SCAN+rVV10 single point with band energies, 8 runs (22 atoms, 72 k-points, spin-polarised): from 33 s (bands at 1 k-point) to 5.0 min (bands at 185 k-points) on 16 vCPUs (Intel Xeon), summing to 24 min.", "BoltzTraP2, band interpolation and Boltzmann transport (22 atoms, 14 bands, 205 irreducible k-points): 5 s on 4 vCPUs (Intel Xeon).", "Together these used 6.5 vCPU-hours."]}}